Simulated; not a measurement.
{"series": "exchange with a surface group, as the crystal changes (reaction: GeH₄(g) + H* → GeH₃* + H₂(g); face: (000-1); cover of the other sites: H; at a surface N atom, with one top atom in four uncovered)", "what_changes": "the crystal", "about": "These values are gathered from the members' own records, and the series may have further members that aren't given here. A pair of members is compared in the methods that have both. The methods disagree on it if two put it in opposite orders, each by more than any stated margin, and it's otherwise too close to tell if one is within that margin. Signs are counted likewise. A percentage is null where the mean size is within the margin. Agreement between methods doesn't show that they're right.", "quantities": [{"quantity": "the largest rise on the whole way from the reactants to the products, any desorption included, in eV", "methods_and_checks": ["Plane-wave PAW DFT on slabs in the DFT code, with no zero-point terms. A learned potential proposed the structures, r²SCAN+rVV10 converged them, and any other method is a single point on those. This sort of step hasn't been checked against measurements. Where 17 of our saddles' energies from the gas were set against experiments, mostly for small molecules on silicon and metals, r²SCAN+rVV10 was off by 0.38 eV on average (70% of their mean size), and too low in 16. On the same structures the error was 0.30 eV (55%) in rev-vdW-DF2, 0.28 eV (51%) in RPBE. RPBE has no dispersion term, so can put a state that dispersion binds, as it does a large adsorbed molecule, far too high. The methods' agreement is therefore also counted without it."], "members": [{"member": "GaN", "note": "Its own record lists a doubt. Its barrier is out of a deeper well, in which a bond has already changed.", "r²SCAN+rVV10": 3.02, "HSE06-D3(BJ)": 3.25, "rev-vdW-DF2": 2.89, "RPBE": 2.84, "ωB97M-V": 3.37}, {"member": "InN", "note": "Its own record lists a doubt. One of its bonds parts where no saddle was located, so its value may be too low.", "r²SCAN+rVV10": 0.98, "HSE06-D3(BJ)": 0.99, "rev-vdW-DF2": 0.99, "RPBE": 1.4}], "agreement": {"margin": 0.03, "all methods but RPBE": {"on_each_member's_sign": {"agree": 2, "disagree": 0}, "on_each_pair's_order": {"agree": 1, "disagree": 0}}, "all methods": {"on_each_member's_sign": {"agree": 2, "disagree": 0}, "on_each_pair's_order": {"agree": 1, "disagree": 0}}, "HSE06-D3(BJ) against r²SCAN+rVV10": {"on_each_member's_sign": {"agree": 2, "disagree": 0}, "on_each_pair's_order": {"agree": 1, "disagree": 0}, "mean_difference": 0.12, "mean_absolute_difference_as_percent_of_the_mean_size": 6.0, "mean_absolute_difference_in_changes_between_members_as_percent_of_their_mean_size": 10.8}, "rev-vdW-DF2 against r²SCAN+rVV10": {"on_each_member's_sign": {"agree": 2, "disagree": 0}, "on_each_pair's_order": {"agree": 1, "disagree": 0}, "mean_difference": -0.06, "mean_absolute_difference_as_percent_of_the_mean_size": 3.5, "mean_absolute_difference_in_changes_between_members_as_percent_of_their_mean_size": 6.9}, "RPBE against r²SCAN+rVV10": {"on_each_member's_sign": {"agree": 2, "disagree": 0}, "on_each_pair's_order": {"agree": 1, "disagree": 0}, "mean_difference": 0.12, "mean_absolute_difference_as_percent_of_the_mean_size": 15.0, "mean_absolute_difference_in_changes_between_members_as_percent_of_their_mean_size": 29.4}}}, {"quantity": "the adsorption energy, in eV", "methods_and_checks": ["Plane-wave PAW DFT on slabs in the DFT code, with no zero-point terms. A learned potential proposed the structures, r²SCAN+rVV10 converged them, and any other method is a single point on those. This sort of step hasn't been checked against measurements. Where 17 of our saddles' energies from the gas were set against experiments, mostly for small molecules on silicon and metals, r²SCAN+rVV10 was off by 0.38 eV on average (70% of their mean size), and too low in 16. On the same structures the error was 0.30 eV (55%) in rev-vdW-DF2, 0.28 eV (51%) in RPBE. RPBE has no dispersion term, so can put a state that dispersion binds, as it does a large adsorbed molecule, far too high. The methods' agreement is therefore also counted without it."], "members": [{"member": "GaN", "note": "Its own record lists a doubt. Its barrier is out of a deeper well, in which a bond has already changed.", "r²SCAN+rVV10": -0.32, "HSE06-D3(BJ)": -0.44, "rev-vdW-DF2": -0.28, "RPBE": 0.09, "ωB97M-V": -0.37}, {"member": "InN", "note": "Its own record lists a doubt.", "r²SCAN+rVV10": -0.31, "HSE06-D3(BJ)": -0.43, "rev-vdW-DF2": -0.26, "RPBE": 0.1}], "agreement": {"margin": 0.03, "all methods but RPBE": {"on_each_member's_sign": {"agree": 2, "disagree": 0}, "on_each_pair's_order": {"agree": 0, "disagree": 0, "too_close_to_tell": 1}}, "all methods": {"on_each_member's_sign": {"agree": 0, "disagree": 2}, "on_each_pair's_order": {"agree": 0, "disagree": 0, "too_close_to_tell": 1}}, "HSE06-D3(BJ) against r²SCAN+rVV10": {"on_each_member's_sign": {"agree": 2, "disagree": 0}, "on_each_pair's_order": {"agree": 0, "disagree": 0, "too_close_to_tell": 1}, "mean_difference": -0.12, "mean_absolute_difference_as_percent_of_the_mean_size": 38.1, "mean_absolute_difference_in_changes_between_members_as_percent_of_their_mean_size": null}, "rev-vdW-DF2 against r²SCAN+rVV10": {"on_each_member's_sign": {"agree": 2, "disagree": 0}, "on_each_pair's_order": {"agree": 0, "disagree": 0, "too_close_to_tell": 1}, "mean_difference": 0.045, "mean_absolute_difference_as_percent_of_the_mean_size": 14.3, "mean_absolute_difference_in_changes_between_members_as_percent_of_their_mean_size": null}, "RPBE against r²SCAN+rVV10": {"on_each_member's_sign": {"agree": 0, "disagree": 2}, "on_each_pair's_order": {"agree": 0, "disagree": 0, "too_close_to_tell": 1}, "mean_difference": 0.41, "mean_absolute_difference_as_percent_of_the_mean_size": 130.2, "mean_absolute_difference_in_changes_between_members_as_percent_of_their_mean_size": null}}}, {"quantity": "the reaction energy, in eV", "methods_and_checks": ["Plane-wave PAW DFT on slabs in the DFT code, with no zero-point terms. A learned potential proposed the structures, r²SCAN+rVV10 converged them, and any other method is a single point on those. This sort of step hasn't been checked against measurements. Where 17 of our saddles' energies from the gas were set against experiments, mostly for small molecules on silicon and metals, r²SCAN+rVV10 was off by 0.38 eV on average (70% of their mean size), and too low in 16. On the same structures the error was 0.30 eV (55%) in rev-vdW-DF2, 0.28 eV (51%) in RPBE. RPBE has no dispersion term, so can put a state that dispersion binds, as it does a large adsorbed molecule, far too high. The methods' agreement is therefore also counted without it."], "members": [{"member": "GaN", "note": "Its own record lists a doubt. Its barrier is out of a deeper well, in which a bond has already changed.", "r²SCAN+rVV10": 0.06, "HSE06-D3(BJ)": 0.01, "rev-vdW-DF2": 0.06, "RPBE": 0.54, "ωB97M-V": 0.05}, {"member": "InN", "note": "Its own record lists a doubt.", "r²SCAN+rVV10": 0.04, "HSE06-D3(BJ)": 0.01, "rev-vdW-DF2": 0.07, "RPBE": 0.48}], "agreement": {"margin": 0.03, "all methods but RPBE": {"on_each_member's_sign": {"agree": 0, "disagree": 0, "too_close_to_tell": 2}, "on_each_pair's_order": {"agree": 0, "disagree": 0, "too_close_to_tell": 1}}, "all methods": {"on_each_member's_sign": {"agree": 0, "disagree": 0, "too_close_to_tell": 2}, "on_each_pair's_order": {"agree": 0, "disagree": 0, "too_close_to_tell": 1}}, "HSE06-D3(BJ) against r²SCAN+rVV10": {"on_each_member's_sign": {"agree": 0, "disagree": 0, "too_close_to_tell": 2}, "on_each_pair's_order": {"agree": 0, "disagree": 0, "too_close_to_tell": 1}, "mean_difference": -0.04, "mean_absolute_difference_as_percent_of_the_mean_size": 80.0, "mean_absolute_difference_in_changes_between_members_as_percent_of_their_mean_size": null}, "rev-vdW-DF2 against r²SCAN+rVV10": {"on_each_member's_sign": {"agree": 2, "disagree": 0}, "on_each_pair's_order": {"agree": 0, "disagree": 0, "too_close_to_tell": 1}, "mean_difference": 0.015, "mean_absolute_difference_as_percent_of_the_mean_size": 30.0, "mean_absolute_difference_in_changes_between_members_as_percent_of_their_mean_size": null}, "RPBE against r²SCAN+rVV10": {"on_each_member's_sign": {"agree": 2, "disagree": 0}, "on_each_pair's_order": {"agree": 0, "disagree": 0, "too_close_to_tell": 1}, "mean_difference": 0.46, "mean_absolute_difference_as_percent_of_the_mean_size": 920.0, "mean_absolute_difference_in_changes_between_members_as_percent_of_their_mean_size": null}}}]}